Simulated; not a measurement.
{"formula": "Bi2MnSe4", "space_group": "C2/m", "property": "altermagnetism and spin splitting", "method": {"name": "r²SCAN+rVV10", "program": "dft", "known_error": "Its classing of a given order agreed with a second analysis for all 137 antiferromagnets in our tests, so it is as sure as the calculated order and structure."}, "notes": ["The values leave out spin–orbit coupling.", "The remaining notes are on the crystal's structure and ground state.", "A crystal with this formula and space group has been made, but this one began from another, predicted structure, and needn't have the same arrangement of atoms.", "Without spin–orbit coupling, the gap in r²SCAN+rVV10 of a compound of Pb, Bi or Po can be far wider than the real one, as it is in PbTe and Bi₂Te₃.", "With spin–orbit coupling a gap in r²SCAN+rVV10 is usually too narrow, so it needn't be nearer the real one than the gap without.", "r²SCAN+rVV10 can choose the wrong magnetic order, or give one to a crystal that really has none."], "caution": "The crystal's structure or ground state is in some doubt; see the notes after the results.", "values": {"is_altermagnet": false, "largest_spin_moment_within_a_sphere_μB": 4.39}, "structure": {"cell": {"a": 14.559, "b": 4.043, "c": 7.15, "beta": 117.18}, "sites": [["Bi", "4i", 0.2725, 0, 0.283], ["Mn", "2a", 0, 0, 0], ["Se", "4i", 0.1102, 0, 0.4292], ["Se", "4i", 0.3823, 0, 0.0256]], "relaxed_in": "r²SCAN+rVV10", "starting_structure": "a calculated one from the Alexandria database"}, "ground_state": {"method": "r²SCAN+rVV10", "program": "dft", "energy_above_hull_meV_per_atom": 48, "magnetic_order": "antiferromagnetic"}, "notes_on_the_results": {"notes": ["In the calculated order, spins are parallel out to 7.15 Å, and opposed in all of the Mn–Mn pairs at 7.55 Å and in all at 7.79 Å. The real crystal's pattern can be another.", "It isn't an altermagnet, since a translation takes one spin's atoms to the other's, which makes the two spins' bands the same at every k-point. None of the orders that were searched is one.", "The remaining notes are on the crystal's structure and ground state.", "Another structure of this formula, one from the Materials Project in space group C2/m too but with its atoms arranged differently, lies 47 meV per atom below the crystal."]}}